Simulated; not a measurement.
{"formula": "Cu2AuSi", "space_group": "Pmmm", "property": "Mössbauer parameters", "of": {"nucleus": "197Au"}, "method": {"name": "r²SCAN", "program": "dft", "known_error": "Those of linear gold(I) were 11 to 38% too small, and those of square-planar gold(III) up to 1.9 mm/s off, most of all where the measured one is near zero."}, "notes": ["Spin–orbit coupling is left out, which can move the gradients at and beside Au. In our tests it moved some heavy elements' by next to nothing, and Bi's in Bi₂Se₃ by over half.", "Where the asymmetry is near 1, the signs and Vzz's axis say little."], "structure": {"cell": {"a": 2.902, "b": 3.529, "c": 5.261}, "sites": [["Cu", "2q", 0, 0, 0.2698], ["Au", "1f", 0.5, 0.5, 0], ["Si", "1h", 0.5, 0.5, 0.5]], "relaxed_in": "r²SCAN", "starting_structure": "a calculated one from the Alexandria database"}, "values": {"sites": {"Au": {"isomer_shift_mm_per_s": null, "quadrupole_splitting_mm_per_s": 0.33, "Vzz_1e21_V_per_m2": 2.79, "asymmetry": 0.82, "Vzz_axis": "along b"}}}, "ground_state": {"method": "r²SCAN", "program": "dft", "energy_above_hull_meV_per_atom": 98, "magnetic_order": "none"}, "notes_on_the_results": {"notes": ["The parameters are for atoms at rest. Velocities are for the γ ray of 77.3 keV. The splitting has the sign of eQVzz, for the ground level's tabulated quadrupole moment Q of +547 mb (Stone, IAEA, INDC(NDS)-0833, 2021).", "At Au the isomer shift comes out as +1.68 mm/s.", "By Löwdin's projections in the DFT code, Au's d orbitals hold 9.68 electrons, and dxy + dx²−y² − (dxz + dyz)/2 − dz² is −0.05, with z along the axis of Vzz. These counts move charge from anions to cations, so they compare only between sites with like neighbours, and to about 0.03 electron. A positive imbalance makes Vzz more positive, but uneven p orbitals, which aren't counted, often outweigh it.", "The isomer shift is against a source in Pt, from the density at the nucleus by a straight line that is fitted to the measured shifts of 12 sites. It misses those by nearly a fifth of their range, so the shift isn't given as a value.", "The remaining notes are on the crystal's structure and ground state.", "The crystal's relaxation began in space group P2/m with 4 atoms in the primitive cell, and ended within 0.03 Å of the higher symmetry of space group Pmmm."]}, "run_times": {"this_property": ["r²SCAN single point with electric field gradients (4 atoms, 17,820 k-points): 90 s on 4 vCPUs (Intel Xeon).", "r²SCAN single point with electric field gradients on a coarser k-mesh as a check (4 atoms, 7,040 k-points): 33 s on 4 vCPUs (Intel Xeon).", "r²SCAN single point (4 atoms, 3,744 k-points): 16 s on 4 vCPUs (AMD EPYC).", "Together these used 9.3 vCPU-minutes."]}}